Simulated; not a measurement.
{"formula": "HfRh3", "space_group": "Pm-3m", "property": "relaxed structure and ground state", "method": {"name": "RPBE", "program": "dft", "in_general": "The crystal is relaxed with density functional theory in a plane-wave PAW code, using RPBE, a GGA functional, with spin. DFT starts from a learned potential's guess (PET-MAD or PET-OMat) where that lies near the starting structure, and from the starting structure too where the guess goes far. A few collinear magnetic orders are tried wherever a moment survives, and the relaxation keeps the starting symmetry unless such an order lowers it. All this is at 0 K, for perfectly ordered crystals, without zero-point energy, spin–orbit coupling, a Hubbard U or long-range dispersion forces."}, "structure": {"cell": {"a": 3.972}, "sites": [["Hf", "1a", 0, 0, 0], ["Rh", "3c", 0, 0.5, 0.5]], "relaxed_in": "RPBE", "starting_structure": "a measured one from the Crystallography Open Database", "before_relaxation": {"space_group": "Pm-3m", "cell": {"a": 3.911}, "sites": [["Hf", "1a", 0, 0, 0], ["Rh", "3c", 0, 0.5, 0.5]]}}, "values": {"volume_Å3_per_atom": 15.67, "density_g_per_cm3": 12.91, "formation_energy_eV_per_atom": -0.715, "band_gap_eV": 0.0, "magnetic_order": "none"}, "measured": ["Measured at an unlisted temperature: a = 3.911 Å (Transactions of the American Institute of Mining, Metallurgical and Petroleum Engineers 215, 976, 1959; COD 1537856). The relaxed volume is 4.8% larger."], "notes_on_the_results": {"notes": ["Relaxed HfRh₃: space group Pm-3m, 4 atoms in the primitive cell, 15.67 Å³ per atom, 12.91 g/cm³", "Neighbours: Hf has 12 Rh at 2.81 Å [cuboctahedron]. Rh has 4 Hf at 2.81 Å and 8 Rh at 2.81 Å [cuboctahedron]. The shortest Hf–Hf distance is 3.97 Å.", "Formation energy: −0.715 eV per atom, from hcp Hf (space group P6_3/mmc) and fcc Rh (space group Fm-3m).", "Magnetism: no moments. No lower state came from starting with parallel or opposed spins.", "Band gap (RPBE): none, so it is a metal. The density of states at the Fermi level, averaged over about 0.1 eV, is 0.95 per eV per atom."]}, "run_times": {"this_calculation": ["RPBE single point, 16 runs: from 2 s (4 atoms, 128 k-points, spin-polarised) to 42 s (8 atoms, 432 k-points, spin-polarised, light settings) on 4 vCPUs, summing to 3.2 min.", "RPBE relaxation, 2 runs (4 atoms): 7 s (686 k-points, 6 steps) and 15 s (3,456 k-points, 4 steps) on 4 vCPUs (AMD EPYC).", "RPBE single point with band energies (4 atoms, 686 k-points, bands at 140 k-points): 3 s on 4 vCPUs (AMD EPYC).", "Together these used 14 vCPU-minutes."]}}